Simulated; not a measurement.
{"formula": "Bi12MnO20", "space_group": "C2", "property": "lattice thermal conductivity", "of": {"temperature_K": 300}, "method": {"name": "the phonons' Boltzmann equation with three-phonon, four-phonon and isotope scattering but none by spins, and wave-like tunnelling between branches, on forces from r²SCAN+U", "program": "The DFT code, phono3py 4.13 and FourPhonon 1.3, with our own scripts for the force constants", "known_error": "In our tests near 300 K, some in PBEsol, crystals that were too anharmonic for this method or had imaginary modes came out at 0.3 to 4 times the measured value."}, "notes": ["The forces are those of the ferromagnetic state that was calculated, at 0 K. Heat that the spins carry is left out, and so is their scattering of phonons. That scattering would lower the lattice's part, above all where the spins are disordered. In our test at 300 K, MnF₂, MnO and MnTe, and NiO and Fe₂O₃ with a U, came out at 0.7 to 1.4 times their measured conductivities, but Cr₂O₃ at 3.4 times.", "An element's sites are numbered in the order in which the structure lists them.", "Wavevectors q are in the reciprocal axes of the conventional cell.", "The vibrations are calculated without spin–orbit coupling, which can shift them with such heavy atoms.", "The remaining notes are on the crystal's structure and ground state.", "In our tests on oxides, the gap in r²SCAN with a U missed measured ones by 0.5 eV on average, and was about as often too wide as too narrow.", "r²SCAN+U can choose the wrong magnetic order, or give one to a crystal that really has none."], "caution": "Some of these results are doubtful; see the notes after them.", "structure": {"cell": {"a": 14.441, "b": 10.194, "c": 10.191, "beta": 134.83}, "sites": [["Bi", "4c", 0.0167, 0, 0.3354], ["Bi", "4c", 0.019, 0.648, 0.7005], ["Bi", "4c", 0.1744, 0.3089, 0.8511], ["Bi", "4c", 0.1761, 0.1439, 0.1942], ["Bi", "4c", 0.1786, 0.5048, 0.1616], ["Bi", "4c", 0.1881, 0.343, 0.5124], ["Mn", "2a", 0, 0.8256, 0], ["O", "4c", 0.0092, 0.4593, 0.258], ["O", "4c", 0.014, 0.1892, 0.7645], ["O", "4c", 0.0999, 0.9261, 0.0028], ["O", "4c", 0.1093, 0.7437, 0.2239], ["O", "4c", 0.1312, 0.071, 0.6204], ["O", "4c", 0.1351, 0.5761, 0.6473], ["O", "4c", 0.1955, 0.6336, 0.002], ["O", "4c", 0.197, 0.0244, 0.3955], ["O", "4c", 0.2463, 0.3166, 0.3765], ["O", "4c", 0.2457, 0.3399, 0.1115]], "relaxed_in": "r²SCAN+U (U = 1.7 eV on Mn)", "starting_structure": "a measured one from the Crystallography Open Database"}, "values": {"conductivity_W_per_m_K": null}, "ground_state": {"method": "r²SCAN+U", "program": "dft", "energy_above_hull_meV_per_atom": 23, "magnetic_order": "ferromagnetic", "kind_of_order_is_decided_in_this_method": false}, "notes_on_the_results": {"notes": ["The conductivity isn't settled, since at 300 K the calculated widths of its phonons are on average 8.1% of their frequencies, and we trust this perturbation theory only up to 8%. The fitted force constants give no imaginary phonon.", "The solution itself came to 0.89 W/(m K), as a mean over directions. That and the figures below may be far off, and count as no values. In our tests, crystals that were too anharmonic mostly came out at 0.4 to 0.9 times their measured conductivities, but CuI at 4 times. The force constants were fitted to the forces in 142 randomly displaced supercells, with Born charges found by perturbation theory with PBEsol+U, on the crystal as relaxed in that, with a U of 3.9 eV on Mn.", "By direction, the solution came to 0.87 W/(m K) along a, 0.83 along b and 0.91 along c, and its principal values are 0.83, 0.87 and 0.99. The lowest lies along b.", "The heat capacity is 2.17 MJ/(m³ K). In displacements as large as classical thermal motion's, the cubic forces are 16% of the harmonic ones. The strongest bonds set that figure, which says little of a loosely held atom. Over all the modes, most of which carry little heat, the phonons' widths are on average 8.1% of their frequencies. Four-phonon collisions make 22% of the scattering of those that carry the heat.", "Half of the heat is carried by phonons below 27 cm⁻¹, and nine tenths below 232, in a spectrum that reaches 704 and whose widest gap runs from 392 to 435. Half is carried by free paths of over 12 nm, in modes that hold 0.41% of the heat capacity. Half is carried by phonons that are faster than 1.6 km/s, and half by those that live longer than 6.5 ps. These medians follow whichever modes still carry the heat, so more scattering can raise them.", "By frequency, in steps of 50 cm⁻¹ from zero, the shares of the heat are 76, 7, 4, 1, 3, 2, 2 and 1%, with 4% above 400. By branch, counted from the lowest at each wavevector, the first 6 carry 28, 28, 18, 1, 1 and 0%, and the other 93 together 24%.", "These are the 8 modes with the largest shares of the heat on this mesh of 150 wavevectors, each with its number of equivalent wavevectors, its frequency, speed and lifetime, and their joint share: branch 2 at q = (1/3, 0, −1/5), ×2, 16 cm⁻¹, 2.1 km/s, 16 ps, 4.0%; branch 3 at q = (1/3, 1/5, −1/5), ×4, 30 cm⁻¹, 2.4 km/s, 6.5 ps, 3.5%; branch 2 at q = (0, 0, 1/5), ×2, 20 cm⁻¹, 1.9 km/s, 14 ps, 3.5%; branch 3 at q = (0, 0, 1/5), ×2, 30 cm⁻¹, 2.8 km/s, 6.7 ps, 3.5%; branch 1 at q = (1/3, 0, −1/5), ×2, 14 cm⁻¹, 1.7 km/s, 21 ps, 3.3%; branch 2 at q = (1/3, 1/5, −1/5), ×4, 20 cm⁻¹, 1.8 km/s, 11 ps, 3.2%; branch 1 at q = (1/3, 1/5, −1/5), ×4, 18 cm⁻¹, 1.9 km/s, 9.8 ps, 3.2%; branch 3 at q = (0, 1/5, 0), ×2, 22 cm⁻¹, 3.2 km/s, 7.3 ps, 3.2%. The modes nearest Γ also stand for the longer waves that the mesh misses, so their shares, and those of the lowest frequencies, depend on the mesh. The four-phonon rates are sampled at random, so the lifetime and share of a mode that is scattered mostly that way can be far off.", "It would be 12% higher without four-phonon scattering, the same with one isotope of each element, and the same by relaxation times. Tunnelling between modes gives 62% of it, or 0.55 W/(m K), which is left out of the shares of the heat above. Our own correction for the longest sound waves, which phono3py's mesh samples poorly, gives 8% of the conductivity. In grains of 100 nm, whose walls scatter every phonon, it is 0.85 W/(m K), or 96% as much. Of the heat in those grains, tunnelling aside, half is carried below 28 cm⁻¹ and nine tenths below 266, and the lowest three branches carry 70%. With the bulk crystal's tunnelling, the conductivity within such a grain is 0.82 W/(m K) along a, 0.78 along b and 0.86 along c. Tunnelling isn't calculated again for the mean values without four-phonon scattering, with one isotope of each element and in grains, but is held at 0.55 W/(m K).", "By the fitted force constants, the lowest optical mode at Γ is 41 cm⁻¹, with 94% of its kinetic energy on Bi (24% on Bi2 and 24% on Bi1); and the lowest mode of the waves that double the cell, at the zone-boundary point q = (1, 0, 0), is 27 cm⁻¹, with 93% of its kinetic energy on Bi (27% on Bi3 and 23% on Bi5). Under 40 cm⁻¹ the fit can be off by tens of cm⁻¹, and can hide a weak instability.", "At 300 K its phonons are strongly damped. Heat then also shifts their frequencies, which is left out, and can change the value by a third or more.", "A separate calculation of its harmonic spectrum, by frozen waves, found no imaginary mode at its own wavevectors.", "The remaining notes are on the crystal's structure and ground state.", "An atom of Mn has a shortest bond of 1.75 Å, against 1.91 in the starting structure. So it may have ended in a lower spin state than the real crystal's, and then the structure, moments and gap aren't the real one's.", "The crystal's relaxation began in space group I23 with 33 atoms in the primitive cell, and didn't keep that symmetry.", "The magnetic order is undecided, since the lowest states are too close to rank with confidence. The spins lie 8.8 Å or more apart and hardly couple, so they would be paramagnetic at all but the lowest temperatures.", "The gap depends on the order: in r²SCAN+U and on the same k-points, another state, with opposed spins and no net moment, has a gap that is 0.06 eV wider."]}, "run_times": {"this_property": ["Drawing of randomly displaced supercells: 7 s on 4 vCPUs (AMD EPYC).", "r²SCAN+U single point, 146 runs (spin-polarised): from 47 s (99 atoms, 4 k-points) to 8.6 min (165 atoms, 12 k-points) on 16 vCPUs, summing to 5.3 h.", "PBEsol+U single point (33 atoms, 3×3×3 k-mesh, spin-polarised): 33 s on 16 vCPUs (AMD EPYC).", "PBEsol+U relaxation, 2 runs (33 atoms, spin-polarised): 1.9 min (96 k-points, 2 steps) and 9.6 min (48 k-points, 22 steps) on 16 vCPUs (AMD EPYC).", "PBEsol+U single point with band energies, 2 runs (33 atoms, 96 k-points, spin-polarised): 3.6 min (bands at 92 k-points) and 4.0 min (bands at 121 k-points) on 16 vCPUs (AMD EPYC).", "PBEsol+U DFPT permittivity and Born charges with their ground state (33 atoms, 48 k-points, 4×4×4 k-mesh for the field's response in a reduced basis, spin-polarised): 9.4 min on 32 vCPUs (AMD EPYC).", "phono3py and FourPhonon, phonon Boltzmann transport with three-phonon scattering and randomly sampled four-phonon processes, after a fit of force constants to given forces (33 atoms, 150 three-phonon q-points): 31 min on 32 vCPUs (AMD EPYC).", "Together these used 112 vCPU-hours."]}}